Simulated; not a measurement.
{"formula": "Cs2RbTl2Br7", "space_group": "I4/mmm", "property": "plasma frequency and Fermi velocity", "method": {"name": "r²SCAN+rVV10", "program": "The DFT code and BoltzTraP2 26.3.1", "known_error": "In our tests on 28 metals, its plasma frequencies missed the measured ones by 13% in the median and were mostly too high, most of all in the magnets Fe and FeSn, at 1.7 and 2.6 times the measured."}, "notes": ["BoltzTraP2 interpolated the bands from 157 irreducible k-points. The sums over the Fermi surface are at 300 K, without spin–orbit coupling. The plasma frequency is Drude's, unscreened. All electrons are taken to have one mean free path λ, which isn't calculated. Correlations that make electrons heavier are left out."], "caution": "Some of these results are doubtful; see the notes after them.", "values": {"plasma_frequency_eV": 2.25, "rms_fermi_velocity_1e5_m_per_s": 6.5, "resistivity_times_mean_free_path_1e-16_ohm_m2": 64.9, "lowest_plasma_frequency_eV": 0.06, "highest_plasma_frequency_eV": 2.76, "resistivity_times_mean_free_path_along_best_axis_1e-16_ohm_m2": 43.3, "resistivity_times_mean_free_path_along_worst_axis_1e-16_ohm_m2": null}, "structure": {"cell": {"a": 5.676, "c": 29.353}, "sites": [["Cs", "4e", 0, 0, 0.18], ["Rb", "2a", 0, 0, 0], ["Tl", "4e", 0, 0, 0.3999], ["Br", "2b", 0, 0, 0.5], ["Br", "4e", 0, 0, 0.3008], ["Br", "8g", 0, 0.5, 0.0947]], "relaxed_in": "r²SCAN+rVV10", "starting_structure": "a calculated one from the Alexandria database"}, "ground_state": {"method": "r²SCAN+rVV10", "program": "dft", "energy_above_hull_meV_per_atom": 52, "magnetic_order": "none"}, "notes_on_the_results": {"notes": ["The plasma frequency is 2.76 eV in the ab plane and 0.06 along c, with a root mean square of 2.25. On their own k-mesh, these sums have 0.18 states per eV and atom at the Fermi level.", "The resistivity times λ is 43.3 × 10⁻¹⁶ Ω m² in the ab plane and 77000 along c, with a harmonic mean of 64.9. A product of over 999 isn't given as a value, since it is only rough, and the k-mesh's noise can make it far too low.", "A plasma frequency under 0.2 eV may be mostly the k-mesh's noise.", "The remaining notes are on the crystal's structure and ground state.", "In our runs, under 1% of the halogen-rich crystals that began from a measured structure were metals without moments. So the real crystal may distort, split its valences or take moments, and have a gap, though HSE06 seldom opened one in such a metal's own structure."]}, "run_times": {"this_property": ["r²SCAN+rVV10 single point with band energies, 5 runs (12 atoms, 100 k-points): from 11 s (bands at 60 k-points) to 42 s (bands at 320 k-points) on 16 vCPUs, summing to 1.9 min.", "BoltzTraP2, band interpolation and Boltzmann transport, 3 runs (12 atoms, 2 bands): from 2 s (30 irreducible k-points) to 3 s (157 irreducible k-points) on 4 vCPUs (AMD EPYC), summing to 8 s.", "Together these used 30 vCPU-minutes."]}}